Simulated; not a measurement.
{"formula": "Cs3Cd2PaO6", "space_group": "P-3m1", "property": "band gap", "method": {"name": "HSE06, without phonons or spin–orbit coupling, but for the values that name the coupling", "program": "dft", "known_error": "In our three tests on gaps that end in an empty f level, HSE06 without spin–orbit coupling lay 0 to 1.1 eV above the measured optical gap."}, "notes": ["The change that spin–orbit coupling makes to the gap is from HSE06 made self-consistent with it.", "The remaining notes are on the crystal's structure and ground state.", "Few compounds of Pa have been made, so a missing competing phase is likelier than usual."], "structure": {"cell": {"a": 6.562, "c": 7.713}, "sites": [["Cs", "1a", 0, 0, 0], ["Cs", "2d", "1/3", "2/3", 0.2672], ["Cd", "2d", "1/3", "2/3", 0.6979], ["Pa", "1b", 0, 0, 0.5], ["O", "6i", 0.1514, 0.8486, 0.6744]], "relaxed_in": "r²SCAN", "starting_structure": "a calculated one from the Alexandria database"}, "values": {"band_gap_eV": 2.87, "gap_type": "indirect", "valence_top_at": "K", "conduction_bottom_at": "Γ", "least_direct_gap_eV": 3.25, "least_direct_gap_at": "Γ", "band_gap_with_spin_orbit_eV": 2.76, "least_direct_gap_with_spin_orbit_eV": 3.25}, "ground_state": {"method": "r²SCAN", "program": "dft", "energy_above_hull_meV_per_atom": 76, "band_gap_eV": 1.99, "band_gap_with_spin_orbit_eV": 1.9, "magnetic_order": "none"}, "run_times": {"this_property": ["HSE06 single point with band energies (12 atoms, 36 k-points, bands at 3 k-points): 35 s on 16 vCPUs (AMD EPYC).", "HSE06 single point (12 atoms, 18 k-points): 27 s on 16 vCPUs (Intel Xeon).", "HSE06+SOC single point (12 atoms, 18 k-points): 2.1 min on 16 vCPUs (Intel Xeon).", "Together these used 50 vCPU-minutes."]}}